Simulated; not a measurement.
{"formula": "LaSc2In2", "space_group": "P4/mbm", "property": "electric field gradients and quadrupole couplings", "method": {"name": "r²SCAN", "program": "dft", "known_error": "In our tests on 74 crystals, 83 quadrupole couplings of various elements lay typically 10% from the measured ones, and within 25% four times in five, though small ones can be far off."}, "notes": ["The gradients are for atoms at rest. Vzz is the tensor's principal value of largest size. A coupling is the size of eQVzz/h, for the isotope's tabulated quadrupole moment Q (Stone, IAEA, INDC(NDS)-0833, 2021).", "Spin–orbit coupling is left out, which can move the gradients at and beside In. In our tests it moved some heavy elements' by next to nothing, and Bi's in Bi₂Se₃ by over half."], "caution": "Some of these results are doubtful; see the notes after them.", "values": {"sites": {"La": {"Vzz_1e21_V_per_m2": 18.5, "asymmetry": 0.0, "isotope": "139La", "quadrupole_coupling_size_MHz": 91.9, "highest_NQR_line_MHz": 19.7}, "Sc": {"Vzz_1e21_V_per_m2": 0.47, "asymmetry": 0.81, "isotope": "45Sc", "quadrupole_coupling_size_MHz": 2.52, "highest_NQR_line_MHz": 0.502}, "In": {"Vzz_1e21_V_per_m2": -11.7, "asymmetry": 0.94, "Vzz_axis": "at right angles to c", "isotope": "115In", "quadrupole_coupling_size_MHz": 218, "highest_NQR_line_MHz": 33.6}}}, "structure": {"cell": {"a": 8.874, "c": 3.222}, "sites": [["La", "2a", 0, 0, 0], ["Sc", "4g", 0.123, 0.623, 0], ["In", "4h", 0.3267, 0.8267, 0.5]], "relaxed_in": "r²SCAN", "starting_structure": "a calculated one from the Alexandria database"}, "ground_state": {"method": "r²SCAN", "program": "dft", "energy_above_hull_meV_per_atom": 80, "magnetic_order": "none"}, "notes_on_the_results": {"notes": ["By Löwdin's projections, In's p orbital along the axis of Vzz holds 1.02 electrons, and the two across it 0.80 each on average. These counts move charge from anions to cations, so they compare only between sites with like neighbours, and to about 0.03 electron. In our tests such counts followed large changes of a gradient, but not always those of about 10%.", "At La and Sc, a coarser mesh of k-points may change the gradient by up to a quarter, or by 0.04 × 10²¹ V/m² where it is small.", "Where the asymmetry is near 1, Vzz's sign and axis say little."]}, "run_times": {"this_property": ["r²SCAN single point with electric field gradients (10 atoms, 1,568 k-points): 20 s on 16 vCPUs (AMD EPYC).", "r²SCAN single point with electric field gradients (10 atoms, 700 k-points): 28 s on 4 vCPUs (AMD EPYC).", "r²SCAN single point (10 atoms, 352 k-points): 31 s on 4 vCPUs (AMD EPYC).", "Together these used 9.3 vCPU-minutes."]}}